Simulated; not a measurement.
{"formula": "YCoGe2", "space_group": "Cmcm", "property": "phonon spectrum", "method": {"name": "harmonic phonons by finite displacements in r²SCAN", "program": "The DFT code for the forces and phonopy 4.13 for the interpolation, with our own scripts for the force constants and sums", "known_error": "In our tests on crystals that r²SCAN makes metals without moments, the entropy at 298 K was typically 2% from the measured one and at worst 13% too low (13 crystals), the highest optical frequency at Γ, without any longitudinal shift, typically 4% and at worst 14% (14), and the zone's boundary wasn't tested."}, "notes": ["The force constants are from frozen waves at 12 distinct wavevectors, on a superlattice that is at least 11 Å across. The softest waves were calculated again with more k-points.", "The electrons are smeared by 0.15 eV, which weakens any anomaly that comes from the Fermi surface.", "The sums over the modes are given whether or not the crystal survives to each temperature, and leave out anharmonicity, thermal expansion and the electrons' part.", "The k-points can move a metal's low modes far: in our tests a denser mesh raised one by half in one metal, and made a large imaginary one real in another.", "An instability that the Fermi surface causes between the calculated wavevectors could be missed, as could a weak one to a uniform strain.", "The Debye temperature is that of a Debye spectrum with the same mean frequency, and can lie far from the usual one, which rests on the sound waves.", "The dispersion's lines are in the reciprocal axes of the conventional cell, and run from Γ up to the wave that doubles the primitive cell. A point with * is interpolated, which is least sure for the lowest branches, and can make a real mode imaginary.", "Wavevectors q are in the reciprocal axes of the conventional cell. After ≡ comes the shortest equivalent one.", "The remaining notes are on the crystal's structure and ground state.", "r²SCAN puts the magnetic metals Cr, Fe and Co too low in energy beside many of their compounds, so one that has been made can seem unstable, most of all where that element is among its competing phases."], "structure": {"cell": {"a": 4.137, "b": 16.461, "c": 4.114}, "sites": [["Y", "4c", 0, 0.1101, 0.25], ["Co", "4c", 0, 0.3188, 0.25], ["Ge", "4c", 0, 0.4547, 0.25], ["Ge", "4c", 0, 0.7496, 0.25]], "relaxed_in": "r²SCAN", "starting_structure": "a calculated one from the Materials Project"}, "values": {"has_imaginary_modes": false, "highest_frequency_cm-1": 322, "optical_frequencies_at_gamma_cm-1": [50, 95, 95, 99, 100, 110, 132, 142, 148, 153, 164, 178, 194, 194, 209, 239, 252, 280, 290, 310, 322], "frequencies_at_zone_boundary_cm-1": {"q = (1, 0, 0) ≡ (0, 1, 0)": [27, 50, 64, 65, 77, 92, 96, 98, 112, 124, 142, 148, 153, 153, 163, 178, 208, 227, 239, 253, 279, 290, 314, 315], "q = (0, 0, 1/2)": [75, 75, 104, 104, 105, 105, 109, 109, 123, 123, 137, 137, 168, 168, 185, 185, 220, 220, 250, 250, 265, 265, 312, 312], "q = (1, 0, 1/2) ≡ (0, 1, 1/2)": [75, 75, 96, 96, 103, 103, 113, 113, 122, 122, 138, 138, 178, 178, 181, 181, 218, 218, 250, 250, 265, 265, 313, 313], "q = (1/2, 1/2, 0)": [76, 81, 87, 94, 105, 114, 118, 127, 128, 128, 128, 135, 140, 178, 179, 206, 207, 224, 238, 239, 276, 276, 305, 317], "q = (1/2, 1/2, 1/2)": [91, 91, 94, 94, 112, 112, 125, 125, 137, 137, 148, 148, 172, 172, 183, 183, 225, 225, 227, 227, 242, 242, 314, 314]}, "dispersion_cm-1": {"(ζ, 0, 0)": {"ζ = 0": [0, 0, 0, 50, 95, 95, 99, 100, 110, 132, 142, 148, 153, 164, 178, 194, 194, 209, 239, 252, 280, 290, 310, 322], "ζ = 1/4*": [45, 49, 79, 87, 91, 104, 108, 119, 131, 132, 138, 145, 146, 151, 183, 195, 202, 207, 244, 258, 260, 288, 310, 319], "ζ = 1/2": [75, 83, 86, 95, 105, 114, 120, 125, 127, 129, 130, 135, 140, 175, 182, 206, 206, 224, 238, 239, 276, 276, 306, 317], "ζ = 3/4*": [68, 71, 75, 77, 83, 86, 111, 127, 133, 138, 139, 144, 151, 154, 157, 183, 207, 224, 242, 259, 264, 288, 309, 316], "ζ = 1": [27, 50, 64, 65, 77, 92, 96, 98, 112, 124, 142, 148, 153, 153, 163, 178, 208, 227, 239, 253, 279, 290, 314, 315]}, "(0, ζ, 0)": {"ζ = 0": [0, 0, 0, 50, 95, 95, 99, 100, 110, 132, 142, 148, 153, 164, 178, 194, 194, 209, 239, 252, 280, 290, 310, 322], "ζ = 1/4*": [11, 14, 27, 52, 90, 93, 99, 100, 113, 132, 142, 149, 153, 164, 177, 180, 207, 209, 239, 252, 280, 290, 310, 321], "ζ = 1/2": [19, 29, 53, 56, 81, 88, 98, 99, 119, 129, 142, 151, 153, 163, 163, 178, 209, 217, 239, 252, 279, 290, 311, 319], "ζ = 3/4*": [25, 42, 61, 71, 77, 81, 97, 98, 122, 123, 142, 152, 152, 153, 163, 178, 208, 225, 239, 253, 279, 290, 312, 317], "ζ = 1": [27, 50, 64, 65, 77, 92, 96, 98, 112, 124, 142, 148, 153, 153, 163, 178, 208, 227, 239, 253, 279, 290, 314, 315]}, "(0, 0, ζ)": {"ζ = 0": [0, 0, 0, 50, 95, 95, 99, 100, 110, 132, 142, 148, 153, 164, 178, 194, 194, 209, 239, 252, 280, 290, 310, 322], "ζ = 1/8*": [25, 33, 52, 60, 95, 96, 99, 108, 112, 135, 142, 145, 148, 162, 179, 193, 197, 207, 240, 252, 280, 284, 311, 322], "ζ = 1/4*": [46, 63, 78, 94, 98, 99, 104, 107, 128, 130, 138, 141, 149, 155, 180, 196, 203, 205, 244, 252, 272, 279, 313, 319], "ζ = 3/8*": [62, 85, 87, 98, 103, 105, 109, 120, 123, 127, 134, 146, 149, 164, 179, 197, 210, 215, 251, 253, 258, 274, 312, 315], "ζ = 1/2": [75, 75, 104, 104, 105, 105, 109, 109, 123, 123, 137, 137, 168, 168, 185, 185, 220, 220, 250, 250, 265, 265, 312, 312]}}, "density_of_states": {"bin_width_cm-1": 20, "percent_of_modes": [0, 1, 2, 5, 13, 10, 15, 10, 7, 5, 6, 5, 9, 4, 1, 8, 0]}, "mean_frequency_cm-1": 169, "mean_frequency_by_element_cm-1": {"Y": 128, "Co": 213, "Ge": 168}, "debye_temperature_of_the_mean_frequency_K": 325, "widest_gap_cm-1": 15, "branch_groups": [{"branches": 22, "range_cm-1": [0, 290], "kinetic_energy_percent": {"Ge": 51, "Y": 27, "Co": 21}}, {"branches": 2, "range_cm-1": [305, 322], "kinetic_energy_percent": {"Co": 64, "Ge": 36}}], "zero_point_energy_meV_per_atom": 31.5, "vibrational_free_energy_meV_per_atom": {"50 K": 31, "100 K": 27, "200 K": 9, "298 K": -21, "600 K": -154, "1000 K": -390}, "vibrational_entropy_J_per_K_mol_atoms": {"50 K": 3.1, "100 K": 11.0, "200 K": 24.3, "298 K": 33.3, "600 K": 50.1, "1000 K": 62.8}, "isochoric_heat_capacity_J_per_K_mol_atoms": {"50 K": 7.1, "100 K": 15.7, "200 K": 21.8, "298 K": 23.4, "600 K": 24.5, "1000 K": 24.8}, "isochoric_specific_heat_at_298_K_J_per_g_K": 0.319, "mean_on_site_force_constant_N_per_m": {"Y": 91, "Co": 182, "Ge": 142}, "rms_displacement_along_one_axis_at_298_K_Å": {"Y": 0.083, "Co": 0.081, "Ge": 0.085}, "rms_displacement_along_one_axis_at_0_K_Å": {"Y": 0.04, "Co": 0.041, "Ge": 0.041}, "rms_displacement_by_axis_at_298_K_Å": {"Y": {"a": 0.084, "b": 0.082, "c": 0.084}, "Co": {"a": 0.085, "b": 0.076, "c": 0.081}, "Ge": {"a": 0.097, "b": 0.078, "c": 0.079}}}, "ground_state": {"method": "r²SCAN", "program": "dft", "energy_above_hull_meV_per_atom": 7, "magnetic_order": "none"}, "notes_on_the_results": {"notes": ["The zone's boundary is listed only where a wave doubles the cell. The softest mode there has 59% of its kinetic energy on Ge, 26% on Y and 14% on Co, and moves the atoms mostly along a. Ge moves furthest."]}, "run_times": {"this_property": ["r²SCAN single point (8 atoms, 768 k-points): 33 s on 4 vCPUs (AMD EPYC).", "r²SCAN single point, 78 runs: from 17 s (8 atoms, 1,568 k-points) to 3.9 min (32 atoms, 192 k-points) on 16 vCPUs (AMD EPYC), summing to 2.4 h.", "phonopy, phonon spectrum and thermal properties from given force constants (8 atoms): 2 s on 4 vCPUs (AMD EPYC).", "phonopy, phonon density of states from given force constants (8 atoms): 2 s on 4 vCPUs (AMD EPYC).", "phonopy, phonon dispersion from given force constants (8 atoms): 1 s on 4 vCPUs (AMD EPYC).", "Together these used 39 vCPU-hours."]}}